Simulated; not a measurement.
{"step": "Al(N(CH3)2)F2* → Al(N(CH3)2)F* + F*", "face": "γ-TiAl(110)", "about": "Part of a network of reactions for the thermal atomic layer deposition of TiAl on itself. The slab was cut from the crystal at rev-vdW-DF2's lattice (a = 2.808, c = 4.064 Å), and is 8.4 Å thick, with its lowest 57% of atoms held and Al outermost. Its indices are those of the usual four-atom cell, whose a is √2 times that one. In rev-vdW-DF2 it had the lowest surface energy, by only 1 to 3%, of 8 endings of 5 low-index faces that aren't polar, each in its smallest cell, at chemical potentials midway between those of the film's equilibria with its two neighbouring solids. In rev-vdW-DF2's tests of this slab with Cl, CO and an adatom, a finer k-mesh than the energies' moved an energy of adsorption by up to 0.02 eV (1.3%), a wider cell (where the site was the same) by 0.02 eV (1.4%), and more held layers by 0.09 eV (6.0%), where the percentages are of those energies' mean size. The film is taken to be this form of the crystal, though it may grow in another, or be amorphous. The clean slab has no moment in rev-vdW-DF2, but r²SCAN+rVV10 has a magnetic state that is 5 meV an atom lower, which isn't used.", "method": "Plane-wave PAW DFT in our DFT code. rev-vdW-DF2 made the structures and vibrations, from starts that learned potentials proposed, and r²SCAN+rVV10, optB88-vdW and RPBE are single points on those structures. optB88-vdW is close kin to rev-vdW-DF2, so their agreement shows little, and RPBE has no dispersion, so it binds large fragments too weakly. A star marks what is adsorbed. Each fragment is alone in its cell on a clean face, where a film that grows is crowded and rough. Energies are electronic, with no zero-point energy unless they say so. The slab is Al48Ti36, with its lowest 48 atoms held, in a cell of 1.37 nm² by 25 Å, with a dipole correction. Its k-mesh is 2×2 shifted for structures and 3×3 for energies, which are extrapolated from a Gaussian smearing of 0.2 eV. Each energy had a search for lower electronic states. rev-vdW-DF2's also tested for a magnet, and the other methods have spin only where it found one. Wavenumbers are with the slab held still, so by the reduced mass the stretch of a bond to one of its atoms is too low, by up to about half where that atom is much the lighter. Reactants and products are each at their lowest found, and apart, from runs that aren't among those timed here. Free molecules and solids were relaxed in rev-vdW-DF2 too, in cells and meshes of their own, and each method has one cutoff for them and the slab. Atoms count as bonded within 1.22 times the sum of their covalent radii plus 0.1 Å, and hollows of different stacking aren't told apart.", "search": "The learned potential PET-MAD began 18 scans and 40 guesses with the bonds half made, and refined the lowest, which it also tried at 24 other places. Another learned potential climbed from 32 copies of the lowest tops. DFT tried 3 of the lowest paths, and a lower one may exist. Moves between sites and conformers are taken to be faster than the step. One calculator jumped between all these structures, which is the likely cause of any warning on its trajectory's energy.", "known_errors": ["Against 15 barriers of small molecules on Ru, Rh, Ir and NiAl, derived from measurements (three are those of functionals that match molecular beams, one of them RPBE), the mean absolute error was 0.41 eV (46% of the mean size) in rev-vdW-DF2, 0.50 (55%) in r²SCAN+rVV10, 0.35 (39%) in optB88-vdW and 0.16 (18%) in RPBE. On average rev-vdW-DF2 put the 7 from the gas 0.56 eV (77%) too low, the 5 splittings on the surface 0.29 eV (31%) too low and the 3 recombinations 0.28 eV (22%) too high. In rev-vdW-DF2, 29 differences between them of over 0.2 eV (0.87 on average) were 58% off, and 86% had the right sign. So rev-vdW-DF2 missed our pass mark (0.2 eV and 25%, with differences under 50% off and 85% right in sign). RPBE met it. Trends between faces are barely tested. No measured case had a halogen, a precursor or a large ligand, or was on Mo or a silicide.", "In all 26 whole reactions that were checked against tabulated enthalpies (of metal halides, carbonyls and RuO₄), all four methods put the way from the gaseous precursor to the film too far uphill, by a mean 1.6 to 1.9 eV a molecule (47% to 57% of the mean size). Their spread doesn't show this error, and how it's shared among the steps is unknown.", "A random 162 steps were searched again on PET-MAD alone, about three times as hard and from another seed. In rev-vdW-DF2 its top was over 0.1 eV lower (about 14% of a typical barrier) in 24, and that much higher in 11. Only 10 of the lower ones were converged saddles that lead to the products, and those were at most 0.5 eV lower.", "As a test of the program alone, VASP made r²SCAN+rVV10 single points on the same structures for 1099 steps of smaller fragments without spin. Its barriers differed from our DFT code's by a mean 0.004 eV (0.6% of their mean size), and by at most 0.03."], "outcome": "The top is a saddle that was converged on DFT's forces, with a negative curvature along its mode. DFT relaxations from its two sides gave the structures before and after it. Those could stop at 0.05 eV/Å, so either may be a shelf and no true minimum.", "top_above_the_reactants_eV": {"rev-vdW-DF2": 0.66, "r²SCAN+rVV10": 0.79, "optB88-vdW": 0.67, "RPBE": 0.63, "range": "0.16 eV, 23% of their mean size (0.13 eV without RPBE)"}, "top_above_the_free_molecule_eV": {"rev-vdW-DF2": -1.86, "r²SCAN+rVV10": -2.02, "optB88-vdW": -1.88, "RPBE": -0.98, "range": "1.04 eV, 62% of their mean size (0.16 eV without RPBE)", "signs": "agree"}, "reaction_energy_eV": {"rev-vdW-DF2": 0.5, "r²SCAN+rVV10": 0.6, "optB88-vdW": 0.53, "RPBE": 0.51, "range": "0.10 eV, 19% of their mean size (0.10 eV without RPBE)", "signs": "agree"}, "rates": {"about": "By transition-state theory, at kT/h over the highest in free energy of the top and the two sides, with no tunnelling, diffusion or count of equivalent paths. Where two fragments meet, a constant is per site, and is to be multiplied by both coverages. The adsorbate's atoms vibrate harmonically on a rigid slab, with imaginary modes and those under 50 cm⁻¹ raised to that, which understates the entropy of what is loosely bound.", "°C": [200, 300, 400], "forward": {"rev-vdW-DF2_zero_point_change_to_the_top_eV": -0.03, "rev-vdW-DF2_prefactor_over_the_top_at_300_°C_per_s": "1.3e+13", "log10_rate_constant_per_s": {"rev-vdW-DF2": [6.3, 7.6, 8.4], "r²SCAN+rVV10": [4.9, 6.4, 7.4], "optB88-vdW": [6.2, 7.4, 8.3], "RPBE": [6.7, 7.8, 8.6], "range": [1.8, 1.4, 1.2], "range_without_RPBE": [1.4, 1.2, 1.0]}}, "backward": {"rev-vdW-DF2_zero_point_change_to_the_top_eV": 0.0, "rev-vdW-DF2_prefactor_over_the_top_at_300_°C_per_s": "4.3e+12", "log10_rate_constant_per_s": {"rev-vdW-DF2": [11.0, 11.3, 11.5], "r²SCAN+rVV10": [10.6, 11.0, 11.3], "optB88-vdW": [11.1, 11.4, 11.6], "RPBE": [11.4, 11.6, 11.8], "range": [0.8, 0.6, 0.5], "range_without_RPBE": [0.5, 0.4, 0.3]}}, "from_the_gas": {"about": "Of an ideal gas that is trapped at every collision, and then either leaves or takes this step, on 15 sites a nm².", "collisions_per_site_and_s_at_10_Pa": [7700.0, 7000.0, 6500.0], "log10_chance_per_collision": {"rev-vdW-DF2": [0.0, 0.0, 0.0], "r²SCAN+rVV10": [0.0, 0.0, 0.0], "optB88-vdW": [0.0, 0.0, 0.0], "RPBE": [0.0, 0.0, 0.0], "range": [0.0, 0.0, 0.0], "range_without_RPBE": [0.0, 0.0, 0.0]}}}, "in_rev-vdW-DF2": {"apart": {"Al(N(CH3)2)F2*": "Al to 4 Al and 1 Ti; N to 1 Al; F to 1 Al", "Al(N(CH3)2)F*": "Al to 4 Al and 1 Ti; N to 1 Al", "F*": "F to 2 Al"}, "along_the_path": {"before": {"eV_against_the_top_on_the_structures_mesh": -0.64, "parting_Al1–F12_Å": 1.86, "bonded": "Al to 4 Al and 1 Ti; N to 1 Al; F to 1 Al"}, "top": {"eV_against_the_top_on_the_structures_mesh": 0.0, "parting_Al1–F12_Å": 3.23, "bonded": "Al to 4 Al and 1 Ti; N to 1 Al; F to 1 Al"}, "after": {"eV_against_the_top_on_the_structures_mesh": -0.15, "parting_Al1–F12_Å": 3.61, "bonded": "Al to 4 Al and 1 Ti; N to 1 Al; F to 2 Al"}}, "at_the_top": {"bonds_to_the_slab_Å": {"Al1–Ti(s)": [2.64], "Al1–Al(s)": [2.74, 2.82, 2.94, 3.02], "N6–Al(s)": [2.01], "F12–Al(s)": [1.76]}, "own_bonds_Å": {"Al1–N6": 1.97, "C2–N6": 1.48, "N6–C7": 1.48, "Al1–F11": 1.69}, "bader_charge_e": -1.51, "bader_charges_e": {"Al1": 1.2, "C2": 0.28, "N6": -1.51, "C7": 0.29, "F11": -0.89, "F12": -0.94}, "work_function_eV": {"clean": 4.29, "with_it": 4.38}, "d_band_centre_of_the_bonded_atoms_when_clean_eV": 1.13, "largest_move_of_a_slab_atom_Å": 0.23, "wavenumbers_cm-1": "113i 69 81 87 106 125 134 178 199 203 232 266 271 343 458 464 498 747 882 1021 1075 1090 1138 1207 1385 1413 1419 1436 1438 1454 2893 2900 2958 2963 2978 3014", "structure_Å": "Al1 0.00 0.00 1.39; C2 0.92 -2.35 2.82; H3 0.15 -2.87 2.22; H4 0.47 -2.06 3.78; H5 1.74 -3.06 3.02; N6 1.42 -1.16 2.10; C7 2.41 -0.47 2.95; H8 1.94 -0.15 3.90; H9 3.26 -1.14 3.18; H10 2.81 0.42 2.44; F11 -0.71 0.71 2.74; F12 -2.23 -2.34 1.61; Ti(s) -0.17 0.00 -1.25; Al(s) -2.27 -1.37 0.13; Al(s) 2.00 -1.45 0.19; Al(s) -2.26 1.42 -0.01; Al(s) 1.95 1.43 -0.07"}}, "notes": ["No barrier was sought between the gas and its adsorbed state."], "run_times": ["a search for a fragment's poses with the learned potential PET-MAD (96 atoms): 749 s on 16 vCPUs (AMD EPYC).", "a search for a step's saddles with the learned potential PET-MAD (96 atoms): 1,384 s on 16 vCPUs (AMD EPYC).", "rev-vdW-DF2 search for a saddle and its ends in our DFT code, with the learned potential PET-MAD choosing the steps, 2 runs (96 atoms): 289 to 633 s each on 16 vCPUs (AMD EPYC).", "rev-vdW-DF2 relaxation of a slab in our DFT code (84 atoms): 24 s on 16 vCPUs (AMD EPYC).", "rev-vdW-DF2 single point on a slab in our DFT code, with a search for lower electronic states, 3 runs (84 to 96 atoms): 22 to 440 s each on 16 vCPUs (AMD EPYC, Intel Xeon).", "r²SCAN+rVV10 single point on a slab in our DFT code, with a search for lower electronic states, 2 runs (84 to 96 atoms): 85 to 137 s each on 16 vCPUs (AMD EPYC).", "optB88-vdW single point on a slab in our DFT code, with a search for lower electronic states, 2 runs (84 to 96 atoms): 35 to 73 s each on 16 vCPUs (AMD EPYC, Intel Xeon).", "RPBE single point on a slab in our DFT code, with a search for lower electronic states, 2 runs (84 to 96 atoms): 26 to 47 s each on 16 vCPUs (AMD EPYC).", "searches for saddles and their ends with a learned potential, and not DFT (96 atoms): 18 s on one shared H100.", "rev-vdW-DF2 force constants of an adsorbate by finite differences in our DFT code, 2 runs (96 atoms): 843 to 1,682 s each on 16 vCPUs (AMD EPYC, Intel Xeon)."]}